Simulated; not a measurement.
{"formula": "TlYSe2", "space_group": "P6_3/mmc", "property": "orbital make-up of the electronic states", "method": {"name": "r²SCAN+rVV10, with Löwdin's projections of the states", "program": "our DFT code", "known_error": "In our tests on 61 crystals, our DFT code and VASP agreed within 0.05 eV on a centre and 1 point on a share nine times in ten, but another choice of orbitals often changes a share by 10 to 60% of itself, and typically moves a centre by 0.1 eV, or by 0.3 for an early metal's d and 0.7 for a metal's p."}, "notes": ["Our DFT code projects the states on free atoms' orbitals, made orthogonal by Löwdin's method, and our own script averages over energy, so counts and shares are approximate.", "A shell's centre is the mean energy of the middle 80% of its filled states, over all its element's atoms, and its marks are the means around their 10% and 90% points. Its count includes its share of the bonds, so a formally empty shell has one too.", "Energies are from the valence-band top, and states are counted down to −17 eV. A shell may have gaps between its marks, so its centre is a mean and needn't be a level. Weight in a distant band can pull a mark far out, and the centre too.", "The shares of the highest filled and the lowest empty state are means over any states that are degenerate with them. Those within 0.3 eV can differ, since a flatter band nearby can outweigh that state.", "The rest of the states lies in shells that aren't named, such as most elements' outer s, or in no orbital, as between the atoms. Most metals' empty p shells aren't projected on, so their neighbours' counts and shares take in part of that weight.", "The d shell of Y is wide enough to take in part of the neighbours' states, so its weight in the filled states can be too high.", "These states are calculated without spin–orbit coupling, which would split Se 4p and Tl 6p.", "The remaining notes are on the crystal's structure and ground state.", "The gap in r²SCAN+rVV10 is typically 20 to 30% too narrow, by our tests.", "With spin–orbit coupling a gap in r²SCAN+rVV10 is usually too narrow, so it needn't be nearer the real one than the gap without."], "structure": {"cell": {"a": 4.129, "c": 15.464}, "sites": [["Tl", "2c", "1/3", "2/3", 0.25], ["Y", "2a", 0, 0, 0], ["Se", "4f", "1/3", "2/3", 0.603]], "relaxed_in": "r²SCAN+rVV10", "starting_structure": "a calculated one from the Alexandria database"}, "values": {"filled_shells": {"Tl 6s": {"electrons_per_atom": 1.9, "centre_eV": -4.91, "lower_mark_eV": -6.3, "upper_mark_eV": -1.5}, "Tl 6p": {"electrons_per_atom": 0.9, "centre_eV": null, "lower_mark_eV": null, "upper_mark_eV": -2.1}, "Y 4d": {"electrons_per_atom": 1.8, "centre_eV": null, "lower_mark_eV": null, "upper_mark_eV": -1.7}, "Se 4p": {"electrons_per_atom": 4.7, "centre_eV": -2.55, "lower_mark_eV": -4.2, "upper_mark_eV": -1.4}}, "shares_within_0.3_eV_of_the_valence_band_top_percent": {"Se 4p": 75, "Tl 6s": 20, "Y 4d": 1, "Tl 6p": 1, "the rest": 2}, "shares_within_0.3_eV_of_the_conduction_band_bottom_percent": {"Tl 6p": 39, "Y 4d": 38, "Se 4p": 11, "Tl 6s": 1, "the rest": 11}, "shares_of_the_highest_filled_state_percent": {"Se 4p": 77, "Tl 6s": 21, "the rest": 1}, "shares_of_the_lowest_empty_state_percent": {"Tl 6p": 70, "Y 4d": 10, "Se 4p": 9, "the rest": 10}}, "ground_state": {"method": "r²SCAN+rVV10", "program": "our DFT code", "energy_above_hull_meV_per_atom": 0, "magnetic_order": "none"}, "notes_on_the_results": {"notes": ["Part of Tl 6p lies far down, among the s bands, which pull its lower mark down to −12.8 eV, and can pull its centre too, which comes out at −4.92 eV, so neither is given as a value.", "Part of Y 4d lies far down, among the s bands, which pull its lower mark down to −11.5 eV, and can pull its centre too, which comes out at −3.51 eV, so neither is given as a value."]}, "run_times": {"this_property": ["Our DFT code, r²SCAN+rVV10 single point with density of states (8 atoms, 147 k-points, 1,024-point k-mesh for the density of states): 27 s on 16 vCPUs (Intel Xeon)."]}}